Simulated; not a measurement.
{"formula": "Sc3Bi", "space_group": "I4/mmm", "property": "optical response and colour of a metal", "method": {"name": "r²SCAN", "program": "dft", "known_error": "In our tests on 21 metals, its reflectance near 633 nm missed the measured one by 4 percentage points in the median, but by 19 to 28 in copper, TiN and AuAl₂, and in an earlier test by 38 in VN."}, "notes": ["The spectrum is that of independent particles, without local fields or spin–orbit coupling. The free electrons' damping isn't calculated, but taken as 0.1 eV. The transitions between bands are smeared by 0.1 eV, and their lifetimes, which would smooth peaks and dips, are left out.", "A reflectance is a flat surface's at normal incidence, and the colour is that of its mirror reflection in daylight. They and ε are means over polarisations. The film is free-standing and has that mean ε, and the sunlight is AM1.5G. The sphere is far smaller than the wavelength, and a value for a range is a mean over photon energy. The dip is the lowest clear local minimum from 390 to 750 nm, and its place is only rough.", "These are the figures of the magnetic order that is given, and can change much with that order. The plasma energy and colour can be far off if the moments are false.", "The lowest plasmon is taken as the first energy at which ε₁ rises through zero with an ε₂ under 2, or under 5 if that zero is sharp. The strongest peak of energy loss can lie far higher. Over 8 eV ε₁ often grazes zero, so the plasmon can be many eV wide, and another zero could have counted. Its energy hasn't been tested against measurement.", "The remaining notes are on the crystal's structure and ground state.", "r²SCAN can give a metal moments that are too large, or that the real one lacks, and can choose the wrong order."], "values": {"unscreened_plasma_energy_of_free_electrons_eV": 2.84, "least_unscreened_plasma_energy_over_polarisations_eV": 2.17, "polarisation_of_plasmon_and_onset": "across c", "lowest_plasmon_eV": 14.01, "interband_onset_eV": null, "reflectance_percent": {"450 nm": 42, "550 nm": 49, "633 nm": 47, "650 nm": 47}, "permittivity_at_633_nm": {"ε1": 4.0, "ε2": 17}, "dip_in_reflectance": {"wavelength_nm": 430, "reflectance_percent": 41}, "interband_ε2": {"0.5 eV": 44, "0.75 eV": 39, "1 eV": 26, "1.25 eV": 19, "1.5 eV": 17, "2 eV": 17, "3 eV": 13, "5 eV": 7.9}, "colour_CIELAB": {"L*": 75, "a*": -3, "b*": 6, "C*": 7}, "sunlight_absorbed_by_an_opaque_piece_percent": 49, "daylight_through_a_10_nm_film_percent": 29, "width_of_hyperbolic_range_eV": 0.0, "absorption_of_a_small_sphere_in_water_um2_per_um3": {"400 to 700 nm": 16, "700 to 1350 nm": 6.8}, "mean_interband_ε2_from_800_to_2500_nm": 28}, "structure": {"cell": {"a": 4.377, "c": 10.01}, "sites": [["Sc", "2a", 0, 0, 0], ["Sc", "4d", 0, 0.5, 0.25], ["Bi", "2b", 0, 0, 0.5]], "relaxed_in": "r²SCAN", "starting_structure": "a calculated one from the Alexandria database"}, "ground_state": {"method": "r²SCAN", "program": "dft", "energy_above_hull_meV_per_atom": 85, "magnetic_order": "ferromagnetic"}, "notes_on_the_results": {"notes": ["The free electrons' plasma energy is 2.84 eV (3.1 across c and 2.2 along c). The plasmon is given for light polarised across c, where the crystal conducts best. That polarisation's ε₁ first rises through zero at 0.59 eV, but with an ε₂ of 44 that is too damped to count as a plasmon. The lowest zero that is sharp, or has little loss, is the plasmon at 14.01 eV.", "Up to 8 eV, the mean ε₂ of the transitions between bands has a local peak of 15 at 3.3 eV. For light polarised across c, the ε₂ of the transitions between bands is already over 1 at 0.3 eV, the lowest energy that is looked at, so no onset is given. A clear window, in which it stays under 1 just above the plasmon, is looked for only where the plasmon lies under 5 eV.", "At 633 nm, by axis, ε is 5.5 + 14i across c and 1.1 + 22i along c. Depending on the polarisation, it reflects 43% across c and 55% along c, a contrast of 12 points.", "The absorption of a small sphere of it in water has no strong, clear peak between 0.5 and 5 eV, but rises to 67 μm² per μm³ by 5 eV. The sphere's plasmon needs ε₁ near −3.5 and a small ε₂.", "From 3.93 eV to 4.78 eV, ε₁ is negative for one polarisation and positive for another, and that is the widest of several such stretches. But to count as hyperbolic it has to be larger in size than ε₂ in both, and no such range is 0.05 eV wide. Within that stretch it comes nearest at 4.56 eV, where ε is −2.8 + 10i across c and 2.4 + 9.0i along c."]}, "run_times": {"this_property": ["r²SCAN single point with independent-particle optics (4 atoms, 2,304 k-points, 1,152-point k-mesh for the optics, 70 bands, k·p interpolation between the k-points, spin-polarised): 59 s on 4 vCPUs (Intel Xeon)."]}}